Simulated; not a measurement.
{"formula": "K2Pd(NO3)4", "space_group": "P2_1/c", "property": "Bader charges", "method": {"name": "r²SCAN, with Bader's analysis of the density", "program": "our DFT code", "known_error": "In our tests on over 100 crystals, our DFT code's and VASP's mean charges of an element differed by 0.01 e in the median, and by about 0.3 e at most, in perchlorates, where our DFT code's match a calculation with all the electrons."}, "notes": ["Sites are numbered by element in the order of the structure's list, and are given only where an element's atoms differ by 0.05 e or more.", "A Bader charge is not an oxidation state: in a salt it's usually smaller, and in an alloy it also counts how the atoms share the space.", "Our own script averages the atoms' charges, and gives any maximum of the density on a bond between two like atoms of a non-metal or metalloid to those atoms.", "The remaining notes are on the crystal's structure and ground state.", "In our tests on compounds of Rh, Ir, Pd, Pt or Au with oxygen or a halogen, the gap in r²SCAN was typically 30 to 50% narrower than HSE06's, which may itself be too wide."], "structure": {"cell": {"a": 7.917, "b": 7.527, "c": 9.535, "beta": 99.78}, "sites": [["K", "4e", 0.3495, 0.0672, 0.6677], ["Pd", "2a", 0, 0, 0], ["N", "4e", 0.185, 0.0467, 0.2831], ["N", "4e", 0.3239, 0.6451, 0.4656], ["O", "4e", 0.0906, 0.5715, 0.8106], ["O", "4e", 0.1616, 0.1195, 0.1566], ["O", "4e", 0.2018, 0.5426, 0.402], ["O", "4e", 0.3076, 0.1072, 0.3681], ["O", "4e", 0.3131, 0.7133, 0.5804], ["O", "4e", 0.4463, 0.6656, 0.4024]], "relaxed_in": "r²SCAN", "starting_structure": "a calculated one from the Materials Project"}, "values": {"mean_charges_e": {"K": 0.91, "Pd": 1.03, "N": 0.9, "O": -0.54}, "charges_of_unlike_sites_e": {"O1": -0.49, "O2": -0.57, "O3": -0.55, "O4": -0.55, "O5": -0.52, "O6": -0.54}, "mean_basin_volumes_Å3": {"K": 20.5, "Pd": 19.0, "N": 5.8, "O": 15.5}}, "ground_state": {"method": "r²SCAN", "program": "our DFT code", "energy_above_hull_meV_per_atom": 0, "magnetic_order": "none"}, "notes_on_the_results": {"notes": ["The basins leave out 4% of the cell, where the density is under 0.001 electrons per bohr³."]}, "run_times": {"this_property": ["Our DFT code, r²SCAN single point with Bader charges (38 atoms, 72 k-points): 14 s on 16 vCPUs (AMD EPYC)."]}}